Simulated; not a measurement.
{"formula": "NaFeO2", "space_group": "R-3m", "property": "surface energy and band edges", "of": {"face": "(1 0 -1 4)", "termination": "O, with NaFe at 0.14 Å beneath it as cut"}, "method": {"name": "r²SCAN+U (U = 2.5 eV on Fe) on a slab, with HSE06 for the band edges that are marked so", "program": "dft", "known_error": "Magnets with a gap are untested, and on ten faces of other crystals ionisation energies were on average 0.8 eV too low in r²SCAN and 0.4 eV off in HSE06, and up to 1.7 and 1.1 too low. No slab in those tests had a U."}, "notes": ["The slab was started in the crystal's magnetic order, and no other was tried at the face.", "The band edges are the crystal's own, and leave out the face's states in the gap.", "The moments are sizes, for each element's outermost atoms, however deep those lie. Each is within a sphere whose radius is about 0.4 of its atom's shortest bond, so a change in that bond at the face changes the value by that alone.", "The cut breaks 10.3 Fe–O (2.06 Å) and 10.3 Na–O (2.36 Å) bonds per nm², for the two new faces together.", "With a U, the d or f electrons at a face may have several states, and no other was sought.", "The slab is bare and stoichiometric. A learned potential (PET-OMat) chose its cut and starting positions, from which r²SCAN+U relaxed it, with its middle held. A reconstruction may have been missed.", "The remaining notes are on the crystal's structure and ground state.", "In our tests on oxides, the gap in r²SCAN with a U missed measured ones by 0.5 eV on average, and was about as often too wide as too narrow.", "r²SCAN+U can choose the wrong magnetic order, or give one to a crystal that really has none."], "structure": {"cell": {"a": 3.029, "c": 16.04}, "sites": [["Na", "3a", 0, 0, 0], ["Fe", "3b", 0, 0, 0.5], ["O", "6c", 0, 0, 0.2344]], "relaxed_in": "r²SCAN+U (U = 2.5 eV on Fe)", "starting_structure": "a calculated one from the Materials Project", "slab": {"atoms": 64, "thickness_A": 17.6, "surface_cell": {"a": 3.03, "b": 12.78, "gamma": 90.0}}}, "values": {"surface_energy_J_per_m2": 0.73, "ionisation_energy_eV": 4.8, "electron_affinity_eV": 2.87, "ionisation_energy_hse06_eV": 5.51, "electron_affinity_hse06_eV": 2.62, "gap_at_face_eV": 1.4, "filled_surface_states_above_valence_top_eV": 0.54, "tensile_surface_stress_averaged_over_directions_N_per_m": 2.0, "outer_atoms_move_out_from_slab_middle_A": {"O": -0.02}, "moment_within_spheres_of_topmost_atoms_μB": {"O": 0.29, "Fe": 3.9}, "their_moment_within_spheres_in_the_crystal_μB": {"O": 0.32, "Fe": 4.03}}, "ground_state": {"method": "r²SCAN+U", "program": "dft", "energy_above_hull_meV_per_atom": 0, "magnetic_order": "antiferromagnetic"}, "run_times": {"this_property": ["The learned potential PET-OMat, first guess at the structure, which DFT may not use (8 atoms): 12 s on 4 vCPUs (AMD EPYC).", "The learned potential PET-OMat, screening and relaxations of candidate slabs, 3 runs (at most 96 atoms): from 60 s (1 face) to 3.2 min (12 faces) on 16 vCPUs (AMD EPYC), summing to 5.7 min.", "r²SCAN+U relaxation in a fixed cell, 6 runs (spin-polarised, cell with vacuum): from 30 s (64 atoms, 6 k-points, 4 steps) to 1.9 min (144 atoms, 3 k-points, 4 steps) on 16 vCPUs, summing to 7.2 min.", "r²SCAN+U single point, 9 runs (spin-polarised): from 9 s (16 atoms, 112 k-points) to 3.7 min (144 atoms, 8 k-points, cell with vacuum) on 16 vCPUs, summing to 12 min.", "r²SCAN+U single point, 3 runs (spin-polarised): from 29 s (16 atoms, 80 k-points) to 54 s (40 atoms, 4 k-points, cell with vacuum) on 4 vCPUs (Intel Xeon), summing to 1.9 min.", "r²SCAN+U single point with band energies, 3 runs (spin-polarised, cell with vacuum): from 3.3 min (96 atoms, 8 k-points, bands at 17 k-points) to 7.7 min (144 atoms, 8 k-points, bands at 17 k-points) on 16 vCPUs (Intel Xeon), summing to 14 min.", "r²SCAN+U single point with band energies (8 atoms, 100 k-points, bands at 1 k-point, spin-polarised): 5 s on 4 vCPUs (Intel Xeon).", "HSE06 single point with band energies (8 atoms, 100 k-points, bands at 3 k-points, spin-polarised): 13 s on 16 vCPUs (Intel Xeon).", "HSE06 single point, 3 runs (spin-polarised, cell with vacuum): from 85 s (40 atoms, 4 k-points) to 5.2 min (96 atoms, 2 k-points) on 16 vCPUs (Intel Xeon), summing to 10 min.", "Together these used 13 vCPU-hours.", "These runs were for 3 cuts of its faces together."]}}